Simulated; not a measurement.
{"formula": "Rb3BiNp2O9", "space_group": "P-3m1", "property": "magnetic ordering temperature, exchange couplings and magnons", "method": {"name": "r²SCAN linear response, with a classical Monte Carlo", "program": "The DFT code and UppASD 6.0.2", "known_error": "Our tests had too few crystals with such spins to give its error."}, "notes": ["The spins are turned slightly, with all the electrons free to relax, and the energy is mapped on E = −Σ J e·e over pairs of unit vectors, so a positive J favours parallel spins.", "The response is on a k-mesh of 100 points, with 162 empty bands and a smearing of 0.05 eV.", "The response leaves out the U with which the crystal was relaxed.", "The Curie–Weiss temperature is much rougher than an ordering temperature, and can have the wrong sign where couplings compete.", "With the same couplings, quantum spins S would have mean-field and Curie–Weiss temperatures (S + 1)/S times as large as these classical ones.", "The remaining notes are on the crystal's structure and ground state.", "The ground state's moments on neptunium are the spins alone, without the orbital moments that spin–orbit coupling brings. The real moments on neptunium, and their order, may be quite different, or they may vanish.", "With spin–orbit coupling a gap in r²SCAN+U is usually too narrow, so it needn't be nearer the real one than the gap without.", "r²SCAN+U can choose the wrong magnetic order, or give one to a crystal that really has none."], "caution": "Some of these results are doubtful; see the notes after them.", "structure": {"cell": {"a": 6.126, "c": 7.524}, "sites": [["Rb", "1a", 0, 0, 0], ["Rb", "2d", "1/3", "2/3", 0.3392], ["Bi", "1b", 0, 0, 0.5], ["Np", "2d", "1/3", "2/3", 0.8378], ["O", "3e", 0.5, 0, 0], ["O", "6i", 0.1779, 0.8221, 0.6834]], "relaxed_in": "r²SCAN+U (U = 1 eV on Np)", "starting_structure": "a calculated one from the Alexandria database"}, "values": {"neel_temperature_K": null}, "ground_state": {"method": "r²SCAN+U", "program": "dft", "energy_above_hull_meV_per_atom": 20, "magnetic_order": "antiferromagnetic"}, "notes_on_the_results": {"notes": ["Because of the f moments of Np, none of the figures below is given as a value.", "In this calculation it is an insulator. Its spins are Np 1.05 μB, with what they induce around them. Spin–orbit coupling is left out, and the functional describes the f moments of Np badly, so what follows may be far from the truth.", "The chief couplings in meV, each with the first atom's number of such neighbours and how their spins lie: Np–Np −5.96 (3 at 4.30 Å, opposed), −0.27 (6 at 6.13 Å, parallel), −0.58 (3 at 6.19 Å, opposed), −1.72 (3 at 8.71 Å, opposed).", "All of one atom's couplings add up to: Np +22.2 meV. In such a sum each counts as positive where it favours this order. The model fades them out between 7 and 14 Å, and each sum is of the faded ones, though the chief couplings are given whole. In the model, parallel spins lie 24 meV per spin above this order, with the structure held.", "In the model this order is stable against every small turn, so no spiral, canting or other order lies lower.", "In a classical Monte Carlo (UppASD) it orders at 60 K, against 86 K in mean field. The Curie–Weiss temperature is −101 K for these classical spins.", "Magnons, by UppASD's linear spin-wave theory without anisotropy: their band is 41 meV wide, and long waves travel at 22 km/s.", "In our tests this response put near neighbours' couplings up to about 4 meV too far in favour of the order that it started from. With couplings as weak as these, that can decide whether the order is stable, and raise its temperature and its magnons' energies and speeds."]}, "run_times": {"this_property": ["r²SCAN single point (15 atoms, 72 k-points, spin-polarised, light settings): 43 s on 4 vCPUs (Intel Xeon).", "r²SCAN single point with exchange couplings (15 atoms, 100 k-points, spin-polarised): 4.1 min on 16 vCPUs (Intel Xeon).", "UppASD, classical Heisenberg Monte Carlo temperature scan with the model's ground state and spin waves (2 spins and 95 couplings per cell, supercells of some thousands of spins): 29 s on 16 vCPUs (AMD EPYC).", "Together these used 77 vCPU-minutes."]}}